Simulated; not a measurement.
{"property": "XPS core-level shifts at a defect", "host": "silicon", "formula": "Si", "space_group": "Fd-3m", "defect": "Sb on a site of Si next to an interstitial C", "symbol": "Sb_Si–C_i(-1)", "charge": -1, "series": ["Core-level shifts of C in silicon", "Core-level shifts of Sb in silicon", "Core-level shifts of the host's atoms around a guest on a site of Si next to an interstitial C in silicon"], "method": "Every value is calculated by DFT, and not measured, in the plane-wave PAW program VASP 6.6.1. The cell has 216 sites, on a lattice from r²SCAN in our DFT code, with one mean-value k-point, a cutoff of 410 eV and the PAW files C, Sb_d_GW and Si_GW. The start is the lowest state of this charge in an earlier search of many sites, shapes and spins, in r²SCAN and HSE06. Its relaxation is in the meta-GGA r²SCAN, as a closed shell. That state's bonds, charges and core levels are used to choose at most three atoms, within 5.5 Å of the defect. On that structure, r²SCAN, the screened hybrid HSE06 and the GGA PBEsol give each one's binding energy as the difference of two total energies (ΔSCF), without and with a whole core hole. Its electron leaves the cell, the valence electrons relax, and the atoms and the other core electrons are held. The hole has no spin, and there is no spin–orbit coupling. Such an energy holds a constant of the PAW file, so only its shift is given, from a reference in the same supercell. Our own code aligns each cell with the perfect one by its far atoms' core levels, and takes out the potential of a charged defect's images, as Kumagai and Oba's point charges (Phys. Rev. B 89, 195205) in the crystal's calculated static permittivity. The warm-ups start from neutral atoms' density, which in a charged cell draws a harmless warning from VASP's mixer (BRMIX).", "definitions": "A positive shift is to a higher binding energy. It's that between two peaks of one sample, with one Fermi level, in the limit of few defects. A defect that moves the Fermi level also moves all the peaks together, which isn't counted. A charged defect's own potential is counted, with no screening by free carriers or by a nearby defect of the other sign. The initial-state part is from the Kohn–Sham core level in the ground state, and the screening part is the rest, which is negative where the electrons screen the hole better than at the reference. The final state is the one that an SCF with a closed shell reached, and there are no satellites, widths or intensities. Few atoms lie beside a dilute defect, so a shift doesn't show that its peak could be seen. A small v is a vacancy.", "lab_check": "This method missed its lab check, whose mark was a mean miss of 25%. On 36 shifts of a host's atom with one or two known bonds changed, r²SCAN's mean miss was 0.63 eV, or 56% of the measured shifts' mean size (59% in HSE06 and 52% in PBEsol). Of the 34 that were measured at 0.3 eV or more, it gave 33 the right sign and 1 almost no shift, but it gave the smaller shift of Si–H in silicon the wrong sign. All are lines of O, C, Si, Ge or As, so no metal's line was checked, and none was measured at a lone defect in a bulk crystal. They are of the same bond at a surface, at an interface or in a film, where its strain, screening and charge differ. Our shift was too large in 13 of the 14 where our defect was charged (mostly O–H), and too small in 15 of the 22 where it was neutral. On 6 shifts between two forms of a guest, mostly in heavily doped or implanted samples, r²SCAN's mean miss was 2.55 eV (89%), with every sign right. Most of that miss is from two shifts in SiO₂ between forms of opposite charge, which it made about 2.5 times too large.", "known_error": "In our tests in r²SCAN, a cell about twice as large moved 35 shifts at 16 charged defects by a mean 0.02 eV (1.5% of their mean size) and at most 0.08, and 12 shifts at 6 neutral ones by a mean 0.04 eV (6%) and at most 0.15, at a deep defect in silicon. A cutoff of 600 eV with harder PAW files for the light elements moved 20 shifts by a mean 0.01 eV (0.7%). Like atoms' core levels in the perfect cells differ by up to 0.04 eV, and mostly by under 0.01, so a shift of under 0.1 eV means little. Searching 61 defects again, with three times the random moves, found a lower state at 7 of their 183 stable charges (4%).", "notes": ["With one k-point, atoms that should be alike beside a deep defect in silicon can differ in their places and shifts, and the most shifted of them is the one given. ", "In our tests on a few gas molecules, the frozen core of this PAW file for Si made Si 2p shifts about 10% larger than all-electron ΔSCF's in PySCF with bonds to F or Cl, and about 20% with bonds to O."], "lines": [{"line": "C 1s", "atom": "C1", "which": "the defect's own C", "neighbours_in_r²SCAN": "3 Si at 1.77 to 1.79 Å", "against": "the line of C_Si(0) in the same crystal", "shift_eV": {"r²SCAN": -2.95, "HSE06": -3.11, "PBEsol": -2.68}, "agreement_between_methods": "The three methods agree on the sign. They span 0.43 eV, or 15% of their mean size.", "parts_in_r²SCAN_eV": {"initial_state": -2.89, "screening": -0.06}, "alignment_and_images_included_in_r²SCAN_eV": -0.13, "reference_sites_in_r²SCAN": [{"neighbours": "4 Si at 2.01 to 2.02 Å"}]}, {"line": "Sb 3d", "atom": "Sb2", "which": "the defect's own Sb", "neighbours_in_r²SCAN": "5 Si at 2.56 to 2.88 Å", "against": "the line of Sb_Si(+1) in the same crystal", "shift_eV": {"r²SCAN": -0.96, "HSE06": -0.97, "PBEsol": -0.85}, "agreement_between_methods": "The three methods agree on the sign. They span 0.12 eV, or 13% of their mean size.", "parts_in_r²SCAN_eV": {"initial_state": -0.85, "screening": -0.11}, "alignment_and_images_included_in_r²SCAN_eV": -0.4, "reference_sites_in_r²SCAN": [{"neighbours": "4 Si at 2.56 Å"}]}, {"line": "Si 2p", "atom": "Si3", "which": "the Si whose bonds the defect changes most, or one of several such, which is on or near a site of its own, 1.8 Å from the nearest part of the defect", "neighbours_in_r²SCAN": "1 C at 1.77 Å, 2 Si at 2.30 Å and 1 Sb at 2.63 Å", "against": "the line of Si in the perfect crystal", "shift_eV": {"r²SCAN": -0.23, "HSE06": -0.26, "PBEsol": -0.18}, "agreement_between_methods": "The three methods agree on the sign. They span 0.08 eV, or 36% of their mean size.", "parts_in_r²SCAN_eV": {"initial_state": -0.15, "screening": -0.08}, "alignment_and_images_included_in_r²SCAN_eV": -0.16, "reference_sites_in_r²SCAN": [{"neighbours": "4 Si at 2.36 Å"}]}], "structure_in_r²SCAN": {"shape": "One C lies between the sites, with 3 Si at 1.77 to 1.79 Å. One Sb lies 0.53 Å from a 4-fold site of Si, with 5 Si at 2.56 to 2.88 Å. Those two atoms are 3.54 Å apart. Of the host's other atoms, these have drawn apart: Si–Si from 2.36 to 3.17 Å.", "largest_force_eV_per_Å": 0.03, "triplet_above_the_closed_shell_at_this_structure_and_k_point_eV": 0.4, "nearest_and_most_shifted_atoms": {"columns": "atom, x, y and z (Å from the defect's middle), and initial-state shift (eV; C 1s, Sb 3d and Si 2p) from its own site in the perfect crystal, or for one of the defect's own atoms from its reference", "rows": ["C1 -1.189 1.194 -0.547 -2.89", "Sb2 1.190 -1.194 0.547 -0.85", "Si3 -0.078 0.085 -1.372 -0.15", "Si4 -0.796 0.804 1.158 -0.79", "Si5 -2.410 2.414 -1.039 -0.39", "Si6 2.982 -0.051 1.980 +0.04", "Si7 0.049 -2.989 1.986 +0.05", "Si8 2.890 -2.905 -0.857 -0.38", "Si9 -1.162 3.927 -2.298 -0.45", "Si10 -3.923 1.164 -2.298 -0.45", "Si11 0.270 2.606 2.096 -0.56", "Si12 -2.596 -0.274 2.096 -0.56", "Si13 -1.213 -1.636 -2.389 -0.40", "Si14 1.644 1.219 -2.386 -0.40", "Si15 0.216 2.581 -3.658 -0.28", "Si16 -2.582 -0.215 -3.662 -0.29"]}, "references": {"C_Si(0)": "One C lies on a 4-fold site of Si, with 4 Si at 2.01 to 2.02 Å.", "Sb_Si(+1)": "One Sb lies on a 4-fold site of Si, with 4 Si at 2.56 Å."}, "primitive_cell_Å": ["0.0000 2.7221 -2.7221", "-2.7221 -2.7221 0.0000", "0.0000 2.7221 2.7221"], "supercell_matrix": [[-3, -6, -3], [-3, 0, 3], [-3, 0, -3]], "nearest_image_Å": 16.3}, "run_times": ["r²SCAN relaxation in VASP, with core levels and a triplet's single point, 2 runs (216 to 217 atoms): 1,503 to 2,003 s each on 16 vCPUs (AMD EPYC).", "r²SCAN relaxation of the perfect cell in VASP, with core levels and Bader charges (216 atoms): 645 s on 16 vCPUs (AMD EPYC).", "r²SCAN relaxation in VASP, with core levels, a triplet's single point and Bader charges (216 atoms): 1,351 s on 16 vCPUs (AMD EPYC).", "r²SCAN single point in VASP, and its Bader charges in critic2 (216 atoms): 600 s on 16 vCPUs (AMD EPYC).", "r²SCAN single points without a core hole and with each, in VASP, from a semilocal warm-up, 4 runs (216 to 217 atoms): 929 to 4,546 s each on 16 vCPUs (AMD EPYC, Intel Xeon).", "HSE06 single point without a core hole, in VASP, from a semilocal warm-up, 4 runs (216 to 217 atoms): 1,360 to 3,159 s each on 16 vCPUs (AMD EPYC).", "HSE06 single point with a core hole, in VASP, from a semilocal warm-up, 6 runs (216 to 217 atoms): 1,426 to 2,759 s each on 16 vCPUs (AMD EPYC, Intel Xeon).", "PBEsol single points without a core hole and with each, in VASP, from a semilocal warm-up, 4 runs (216 to 217 atoms): 415 to 1,355 s each on 16 vCPUs (AMD EPYC).", "PBEsol single point without a core hole, in VASP, from a semilocal warm-up (216 atoms): 205 s on 16 vCPUs (AMD EPYC)."]}